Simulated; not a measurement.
{"formula": "C16H8S4Se4", "space_group": "P-1", "property": "relaxed structure and formation energy", "method": {"name": "r²SCAN+rVV10", "program": "dft", "known_error": "On molecular and organic crystals with hydrogen in our tests, none with a Hubbard U, it put 14 formation energies 0.1 eV per atom below their measured enthalpies, and made volumes 5% too small, on average. Its competing phases and elements may have used any of our builds. Put on one zero, their energies agreed within 0.13 meV per atom in nine of ten, but about one magnetic run in fifty ended in another state."}, "notes": ["The hull is built from a list of measured and predicted phases of these elements, in the same method. Most of those were relaxed by a learned potential and then loosely by DFT, which in a few left the potential's cell as it was.", "The formation energy leaves out zero-point energy, which matters with so much hydrogen.", "The cohesive energy is relative to free atoms, and not to free molecules.", "An organic compound can lie far above the hull and still keep, since its bonds change only over high barriers.", "The groups are judged by their atoms' distances, and leave out bonds to metals.", "A label such as C1 counts that element's sites, in the structure's order.", "Our list of phases has no other structure of this formula, so none was compared.", "In a crystal of molecules, the gap in r²SCAN+rVV10 was typically 35 to 45% narrower than by G₀W₀ in our tests."], "structure": {"cell": {"a": 6.21, "b": 7.888, "c": 9.637, "alpha": 97.35, "beta": 93.7, "gamma": 91.36}, "sites": [["C", "2i", 0.0329, 0.283, 0.0586], ["C", "2i", 0.0332, 0.2142, 0.9158], ["C", "2i", 0.1603, 0.7687, 0.1578], ["C", "2i", 0.1611, 0.648, 0.9078], ["C", "2i", 0.2483, 0.2087, 0.3975], ["C", "2i", 0.3421, 0.0586, 0.3501], ["C", "2i", 0.3723, 0.3547, 0.3758], ["C", "2i", 0.4404, 0.6861, 0.6875], ["H", "2i", 0.0932, 0.213, 0.4427], ["H", "2i", 0.1696, 0.2824, 0.1339], ["H", "2i", 0.1699, 0.1535, 0.8688], ["H", "2i", 0.324, 0.4853, 0.4018], ["Se", "2i", 0.2266, 0.5292, 0.7322], ["Se", "2i", 0.2313, 0.8329, 0.3529], ["S", "2i", 0.343, 0.6663, 0.0521], ["S", "2i", 0.413, 0.9042, 0.7169]], "relaxed_in": "r²SCAN+rVV10", "before_relaxation": {"source": "a measured one from the Crystallography Open Database", "space_group": "P-1", "cell": {"a": 6.319, "b": 8.018, "c": 9.749, "alpha": 97.96, "beta": 92.49, "gamma": 92.68}, "sites": [["C", "2i", 0.0188, 0.2737, 0.054], ["C", "2i", 0.0197, 0.2087, 0.9115], ["C", "2i", 0.162, 0.7681, 0.1592], ["C", "2i", 0.1658, 0.6535, 0.9115], ["C", "2i", 0.2535, 0.1985, 0.3948], ["C", "2i", 0.3444, 0.0541, 0.3486], ["C", "2i", 0.3763, 0.3431, 0.3705], ["C", "2i", 0.4405, 0.694, 0.6909], ["H", "2i", 0.1248, 0.2029, 0.4377], ["H", "2i", 0.1317, 0.2675, 0.1171], ["H", "2i", 0.1338, 0.1556, 0.8709], ["H", "2i", 0.335, 0.4527, 0.3945], ["Se", "2i", 0.2276, 0.5377, 0.7355], ["Se", "2i", 0.2346, 0.8293, 0.3525], ["S", "2i", 0.3386, 0.6637, 0.0535], ["S", "2i", 0.4135, 0.9082, 0.7177]]}}, "values": {"formation_energy_eV_per_atom": 0.237, "energy_above_hull_meV_per_atom": 318, "cohesive_energy_eV_per_atom": 4.92, "band_gap_eV": 2.69, "gap_is_direct": false, "least_direct_gap_eV": 2.77, "density_g_per_cm3": 2.29, "volume_Å3_per_atom": 14.59, "magnetic_order": "none", "covalent_groups_of_non_metals_per_formula_unit": {"C16H8S4Se4": 1}, "dimensions_of_bonding": 0, "is_polar": false, "nearest_neighbours_Å": {"C–H": 1.08, "C–C": 1.37, "C–S": 1.72, "C–Se": 1.9}, "neighbours": {"C1, C2, C5 and C7": "1 H at 1.08 Å and 2 C at 1.37 to 1.42 Å (C–C–C 113°)", "C3, C4, C6 and C8": "1 C at 1.37 Å, 1 S at 1.72 Å and 1 Se at 1.90 Å", "H1, H2, H3 and H4": "1 C at 1.08 Å", "Se1 and Se2": "2 C at 1.90 Å (98 to 100° apart)", "S1 and S2": "2 C at 1.72 Å (92° apart)"}, "lowest_mixture_of_other_formulas": [{"formula": "C", "share_of_atoms": 0.438}, {"formula": "CH4", "space_group": "I-43m", "share_of_atoms": 0.312, "formation_energy_eV_per_atom": -0.258, "structure_is_from": "the Materials Project"}, {"formula": "S", "share_of_atoms": 0.125}, {"formula": "Se", "share_of_atoms": 0.125}], "energy_above_that_mixture_meV_per_atom": 318}, "measured": ["Measured at an unlisted temperature: a = 6.319 Å, b = 8.018 Å, c = 9.749 Å, α = 97.96°, β = 92.49° and γ = 92.68° (Kunnari et al., Acta Crystallographica C, 2002; COD 2013001). The relaxed volume is 4.3% smaller. In the measured cell, the relaxed fractional coordinates put every atom but H within 0.12 Å of its measured place, and every H within 0.30 Å. A measured place of H is often rough, above all where it was found with X-rays, which hardly see H and put it too near the atom that it is bonded to.", "Measured: volume 15.25 Å³/atom (293 K, diffraction)."], "notes_on_the_results": {"notes": ["DFT reaches this structure both by itself and after a learned potential has taken the relaxation's first steps. No distortion of lower symmetry was looked for, except any that an order of spins or orbitals brings, so the crystal may be unstable against one.", "The strongest bonds, judged by their lengths, form separate C₁₆H₈Se₄S₄ groups, and the shortest contact between those is C–H at 2.57 Å. Between atoms other than H it is C–C at 3.38 Å.", "The formation energy is relative to graphite, H₂ molecules, trigonal Se and orthorhombic S₈.", "No moments survive from a start with parallel spins.", "The band gap is indirect, from a point near k = (0.24, 0.5, −0.13) to the zone-boundary point k = (0.5, 0, −0.5). The least direct gap lies at the zone-boundary point k = (0.5, 0, −0.5). Here k is in the reciprocal axes of the conventional cell."]}, "run_times": {"relaxation_and_ground_state": ["The learned potential PET-MAD, first guess at the structure, which DFT may not use (32 atoms): 20 s on 4 vCPUs (AMD EPYC).", "r²SCAN+rVV10 single point, 2 runs (32 atoms, spin-polarised): 10 s (24 k-points) and 12 s (18 k-points) on 16 vCPUs (AMD EPYC).", "r²SCAN+rVV10 relaxation, 5 runs (32 atoms): from 6 s (24 k-points, 2 steps) to 25 s (18 k-points, 12 steps) on 16 vCPUs (AMD EPYC), summing to 73 s.", "r²SCAN+rVV10 single point with band energies, 3 runs (32 atoms, 24 k-points): from 6 s (bands at 15 k-points) to 18 s (bands at 93 k-points) on 16 vCPUs (AMD EPYC), summing to 35 s.", "Together these used 36 vCPU-minutes."]}}